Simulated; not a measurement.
{"series": "Nb on Ge in rutile GeO₂", "what_changes": "the dopant's concentration, and with it the shape of its ordered array", "about": "These values are gathered from the members' own records, and the series may have further members that aren't given here. A pair of members is compared in the methods that have both. The methods disagree on it if two put it in opposite orders, each by more than any stated margin, and it's otherwise too close to tell if one is within that margin. Signs are counted likewise. A percentage is null where the mean size is within the margin. Agreement between methods doesn't show that they're right.", "quantities": [{"quantity": "free electrons for each dopant, with holes negative", "methods_and_checks": ["Plane-wave PAW calculations in VASP 6.6.1 (our patched build) of ordered supercells with the undoped lattice, on r²SCAN's structures (with rVV10 in a layered host), with no spin–orbit coupling. Our own script unfolds their bands onto the host's."], "members": [{"member": "2.08% of the Ge sites (7.5×10²⁰ cm⁻³)", "note": "In r²SCAN, TASK and LAK it has a moment. In r²SCAN, TASK and LAK other states lie between the host's edges, so the cell's own gap is narrower.", "r²SCAN": 0.0, "TASK": 0.0, "LAK": 0.0}, {"member": "4.17% of the Ge sites (1.5×10²¹ cm⁻³)", "note": "In HSE06, r²SCAN, TASK and LAK it has a moment. In HSE06, r²SCAN, TASK and LAK other states lie between the host's edges, so the cell's own gap is narrower.", "HSE06": 0.0, "r²SCAN": 0.0, "TASK": 0.0, "LAK": 0.0}, {"member": "6.25% of the Ge sites (2.2×10²¹ cm⁻³)", "note": "In HSE06, r²SCAN, TASK and LAK it has a moment. In HSE06, r²SCAN, TASK and LAK other states lie between the host's edges, so the cell's own gap is narrower.", "HSE06": 0.0, "r²SCAN": 0.0, "TASK": 0.0, "LAK": 0.0}], "agreement": {"margin": 0.15, "all methods": {"on_each_member's_sign": {"agree": 0, "disagree": 0, "too_close_to_tell": 3}, "on_each_pair's_order": {"agree": 0, "disagree": 0, "too_close_to_tell": 3}}, "TASK against r²SCAN": {"on_each_member's_sign": {"agree": 0, "disagree": 0, "too_close_to_tell": 3}, "on_each_pair's_order": {"agree": 0, "disagree": 0, "too_close_to_tell": 3}, "mean_difference": 0.0, "mean_absolute_difference_as_percent_of_the_mean_size": null, "mean_absolute_difference_in_changes_between_members_as_percent_of_their_mean_size": null}, "LAK against r²SCAN": {"on_each_member's_sign": {"agree": 0, "disagree": 0, "too_close_to_tell": 3}, "on_each_pair's_order": {"agree": 0, "disagree": 0, "too_close_to_tell": 3}, "mean_difference": 0.0, "mean_absolute_difference_as_percent_of_the_mean_size": null, "mean_absolute_difference_in_changes_between_members_as_percent_of_their_mean_size": null}, "HSE06 against r²SCAN": {"on_each_member's_sign": {"agree": 0, "disagree": 0, "too_close_to_tell": 2}, "on_each_pair's_order": {"agree": 0, "disagree": 0, "too_close_to_tell": 1}, "mean_difference": 0.0, "mean_absolute_difference_as_percent_of_the_mean_size": null, "mean_absolute_difference_in_changes_between_members_as_percent_of_their_mean_size": null}}}, {"quantity": "the gap between the cell's own filled and empty bands, at the undoped lattice, in eV", "methods_and_checks": ["Plane-wave PAW calculations in VASP 6.6.1 (our patched build) of ordered supercells with the undoped lattice, on r²SCAN's structures (with rVV10 in a layered host), with no spin–orbit coupling. Our own script unfolds their bands onto the host's. It's over the k-points that were run, and counts the dopant's own bands. It's negative where they overlap, and isn't given where the carriers are clearly free or a band is partly filled."], "members": [{"member": "2.08% of the Ge sites (7.5×10²⁰ cm⁻³)", "note": "In r²SCAN, TASK and LAK it has a moment. In r²SCAN, TASK and LAK other states lie between the host's edges, so the cell's own gap is narrower.", "r²SCAN": 0.18, "TASK": 0.748, "LAK": 0.615}, {"member": "4.17% of the Ge sites (1.5×10²¹ cm⁻³)", "note": "In HSE06, r²SCAN, TASK and LAK it has a moment. In HSE06, r²SCAN, TASK and LAK other states lie between the host's edges, so the cell's own gap is narrower.", "HSE06": 1.395, "r²SCAN": 0.259, "TASK": 0.846, "LAK": 0.716}, {"member": "6.25% of the Ge sites (2.2×10²¹ cm⁻³)", "note": "In HSE06, r²SCAN, TASK and LAK it has a moment. In HSE06, r²SCAN, TASK and LAK other states lie between the host's edges, so the cell's own gap is narrower.", "HSE06": 1.384, "r²SCAN": 0.234, "TASK": 0.817, "LAK": 0.695}], "agreement": {"margin": 0.01, "all methods": {"on_each_member's_sign": {"agree": 3, "disagree": 0}, "on_each_pair's_order": {"agree": 3, "disagree": 0}}, "TASK against r²SCAN": {"on_each_member's_sign": {"agree": 3, "disagree": 0}, "on_each_pair's_order": {"agree": 3, "disagree": 0}, "mean_difference": 0.579, "mean_absolute_difference_as_percent_of_the_mean_size": 258.2, "mean_absolute_difference_in_changes_between_members_as_percent_of_their_mean_size": 24.1}, "LAK against r²SCAN": {"on_each_member's_sign": {"agree": 3, "disagree": 0}, "on_each_pair's_order": {"agree": 3, "disagree": 0}, "mean_difference": 0.451, "mean_absolute_difference_as_percent_of_the_mean_size": 201.0, "mean_absolute_difference_in_changes_between_members_as_percent_of_their_mean_size": 32.9}, "HSE06 against r²SCAN": {"on_each_member's_sign": {"agree": 2, "disagree": 0}, "on_each_pair's_order": {"agree": 1, "disagree": 0}, "mean_difference": 1.14, "mean_absolute_difference_as_percent_of_the_mean_size": 463.7, "mean_absolute_difference_in_changes_between_members_as_percent_of_their_mean_size": 56.0}}}, {"quantity": "the change in the gap between the host's band edges, at the undoped lattice, in eV", "methods_and_checks": ["Plane-wave PAW calculations in VASP 6.6.1 (our patched build) of ordered supercells with the undoped lattice, on r²SCAN's structures (with rVV10 in a layered host), with no spin–orbit coupling. Our own script unfolds their bands onto the host's. None of these functionals has the carriers' dynamical screening, which narrows a real doped crystal's gap, and only the hybrid has part of their exchange. The gap's narrowing by carriers missed our check: for Si in β-Ga₂O₃ and Zn in GaAs, HSE06 gave only about 12% of that inferred from measurements, and the meta-GGAs about 5%. For 11 isovalent dopants in tetrahedral hosts and In₂O₃, HSE06's change of gap, with the lattice free, always had the measured sign, and a median error of 0.02 eV, or 18% (15 to 34% in the meta-GGAs). It missed our check on the differences between one host's dopants. The array's shape matters. For 147 dopants in two shapes of cell, scaled to one concentration, r²SCAN's change of gap differed by a median of 0.012 eV (28% of it), and for one in ten by over 0.04 eV, or more than its own size. The edges are the host's own, at Γ and at Γ, and each is the mean of any states that the dopant splits, at one k-point of the cell. Its own states, a split-off one or another valley may lie further into the gap."], "members": [{"member": "2.08% of the Ge sites (7.5×10²⁰ cm⁻³)", "note": "In r²SCAN, TASK and LAK it has a moment. In r²SCAN, TASK and LAK other states lie between the host's edges, so the cell's own gap is narrower.", "r²SCAN": 0.115, "TASK": 0.114, "LAK": 0.115}, {"member": "4.17% of the Ge sites (1.5×10²¹ cm⁻³)", "note": "In HSE06, r²SCAN, TASK and LAK it has a moment. In HSE06, r²SCAN, TASK and LAK other states lie between the host's edges, so the cell's own gap is narrower.", "HSE06": 0.224, "r²SCAN": 0.231, "TASK": 0.227, "LAK": 0.232}, {"member": "6.25% of the Ge sites (2.2×10²¹ cm⁻³)", "note": "In HSE06, r²SCAN, TASK and LAK it has a moment. In HSE06, r²SCAN, TASK and LAK other states lie between the host's edges, so the cell's own gap is narrower.", "HSE06": 0.322, "r²SCAN": 0.333, "TASK": 0.333, "LAK": 0.335}], "agreement": {"margin": 0.01, "all methods": {"on_each_member's_sign": {"agree": 3, "disagree": 0}, "on_each_pair's_order": {"agree": 3, "disagree": 0}}, "TASK against r²SCAN": {"on_each_member's_sign": {"agree": 3, "disagree": 0}, "on_each_pair's_order": {"agree": 3, "disagree": 0}, "mean_difference": -0.00167, "mean_absolute_difference_as_percent_of_the_mean_size": 0.7, "mean_absolute_difference_in_changes_between_members_as_percent_of_their_mean_size": 1.8}, "LAK against r²SCAN": {"on_each_member's_sign": {"agree": 3, "disagree": 0}, "on_each_pair's_order": {"agree": 3, "disagree": 0}, "mean_difference": 0.001, "mean_absolute_difference_as_percent_of_the_mean_size": 0.4, "mean_absolute_difference_in_changes_between_members_as_percent_of_their_mean_size": 0.9}, "HSE06 against r²SCAN": {"on_each_member's_sign": {"agree": 2, "disagree": 0}, "on_each_pair's_order": {"agree": 1, "disagree": 0}, "mean_difference": -0.009, "mean_absolute_difference_as_percent_of_the_mean_size": 3.2, "mean_absolute_difference_in_changes_between_members_as_percent_of_their_mean_size": 3.9}}}, {"quantity": "the change in the gap once the lattice is free, in eV", "methods_and_checks": ["Plane-wave PAW calculations in VASP 6.6.1 (our patched build) of ordered supercells with the undoped lattice, on r²SCAN's structures (with rVV10 in a layered host), with no spin–orbit coupling. Our own script unfolds their bands onto the host's. None of these functionals has the carriers' dynamical screening, which narrows a real doped crystal's gap, and only the hybrid has part of their exchange. The gap's narrowing by carriers missed our check: for Si in β-Ga₂O₃ and Zn in GaAs, HSE06 gave only about 12% of that inferred from measurements, and the meta-GGAs about 5%. For 11 isovalent dopants in tetrahedral hosts and In₂O₃, HSE06's change of gap, with the lattice free, always had the measured sign, and a median error of 0.02 eV, or 18% (15 to 34% in the meta-GGAs). It missed our check on the differences between one host's dopants. The array's shape matters. For 147 dopants in two shapes of cell, scaled to one concentration, r²SCAN's change of gap differed by a median of 0.012 eV (28% of it), and for one in ten by over 0.04 eV, or more than its own size. The edges are the host's own, at Γ and at Γ, and each is the mean of any states that the dopant splits, at one k-point of the cell. Its own states, a split-off one or another valley may lie further into the gap. To that is added the undoped host's change of gap, in r²SCAN, under the strain that would free the doped cell."], "members": [{"member": "2.08% of the Ge sites (7.5×10²⁰ cm⁻³)", "note": "In r²SCAN, TASK and LAK it has a moment. In r²SCAN, TASK and LAK other states lie between the host's edges, so the cell's own gap is narrower.", "r²SCAN": 0.02, "TASK": 0.019, "LAK": 0.02}, {"member": "4.17% of the Ge sites (1.5×10²¹ cm⁻³)", "note": "In HSE06, r²SCAN, TASK and LAK it has a moment. In HSE06, r²SCAN, TASK and LAK other states lie between the host's edges, so the cell's own gap is narrower.", "HSE06": 0.035, "r²SCAN": 0.042, "TASK": 0.037, "LAK": 0.043}, {"member": "6.25% of the Ge sites (2.2×10²¹ cm⁻³)", "note": "In HSE06, r²SCAN, TASK and LAK it has a moment. In HSE06, r²SCAN, TASK and LAK other states lie between the host's edges, so the cell's own gap is narrower.", "HSE06": 0.037, "r²SCAN": 0.048, "TASK": 0.048, "LAK": 0.051}], "agreement": {"margin": 0.01, "all methods": {"on_each_member's_sign": {"agree": 3, "disagree": 0}, "on_each_pair's_order": {"agree": 2, "disagree": 0, "too_close_to_tell": 1}}, "TASK against r²SCAN": {"on_each_member's_sign": {"agree": 3, "disagree": 0}, "on_each_pair's_order": {"agree": 2, "disagree": 0, "too_close_to_tell": 1}, "mean_difference": -0.002, "mean_absolute_difference_as_percent_of_the_mean_size": 5.5, "mean_absolute_difference_in_changes_between_members_as_percent_of_their_mean_size": 17.9}, "LAK against r²SCAN": {"on_each_member's_sign": {"agree": 3, "disagree": 0}, "on_each_pair's_order": {"agree": 2, "disagree": 0, "too_close_to_tell": 1}, "mean_difference": 0.00133, "mean_absolute_difference_as_percent_of_the_mean_size": 3.6, "mean_absolute_difference_in_changes_between_members_as_percent_of_their_mean_size": 10.7}, "HSE06 against r²SCAN": {"on_each_member's_sign": {"agree": 2, "disagree": 0}, "on_each_pair's_order": {"agree": 0, "disagree": 0, "too_close_to_tell": 1}, "mean_difference": -0.009, "mean_absolute_difference_as_percent_of_the_mean_size": 20.0, "mean_absolute_difference_in_changes_between_members_as_percent_of_their_mean_size": null}}}, {"quantity": "the lattice's mean linear strain over the dopants' density, in Å³", "methods_and_checks": ["r²SCAN in VASP 6.6.1 (our patched build): the stress of an ordered supercell, relaxed at the undoped lattice, over the host's stiffness. Against measured lattices, for 17 dopants in Si, Ge, diamond, GaAs, GaSb and two oxides, the median error in the strain over the dopants' density was 0.25 Å³, or 9%, with every sign right, which passed our check. In those oxides, Nb's in SrTiO₃ was 1% too large, and Sn's in In₂O₃ 37% too small. It has no layered host."], "members": [{"member": "2.08% of the Ge sites (7.5×10²⁰ cm⁻³)", "note": "In r²SCAN, TASK and LAK it has a moment. In r²SCAN, TASK and LAK other states lie between the host's edges, so the cell's own gap is narrower.", "r²SCAN": 2.76}, {"member": "4.17% of the Ge sites (1.5×10²¹ cm⁻³)", "note": "In HSE06, r²SCAN, TASK and LAK it has a moment. In HSE06, r²SCAN, TASK and LAK other states lie between the host's edges, so the cell's own gap is narrower.", "r²SCAN": 2.76}, {"member": "6.25% of the Ge sites (2.2×10²¹ cm⁻³)", "note": "In HSE06, r²SCAN, TASK and LAK it has a moment. In HSE06, r²SCAN, TASK and LAK other states lie between the host's edges, so the cell's own gap is narrower.", "r²SCAN": 2.76}]}]}